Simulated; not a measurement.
{"material": "Hf0.5Zr0.5O2 with Ce on 6.25% of the cation sites, as a (001) film at +1% biaxial strain", "series": ["Hf0.5Zr0.5O2 with 2 X on cation sites, in a cell of 32 formula units, as a (001) film at +1% strain: the element X changes", "Hf0.5Zr0.5O2 with 2 Ce on cation sites, in a cell of 32 formula units, as a (001) film: the strain changes", "Fluorite oxides with 2 Ce on cation sites, in a cell of 32 formula units, as a (001) film at +1% strain: the host changes"], "method": "Plane-wave PAW DFT in our DFT code, with static nuclei, in a neutral periodic cell of 32 formula units, Hf15Zr15Ce2O64. Structures were searched with the learned potential PET-MAD, which also proposed the steps, and relaxed on r²SCAN+rVV10's forces at the k-point (¼, ¼, ¼). Values in r²SCAN, PBEsol and LDA are each relaxed again in that functional, on its own lattice, and HSE06's are single points on the r²SCAN+rVV10 structures. Energies, gaps and charges are taken on four k-points that include Γ, after a search for lower electronic states, which also tries spin in the main method, and in the others if the gap is narrow. A gap is between the last filled and the first empty level there, a defect's included. The smooth cutoff is centred at 570 eV, or 510 eV in HSE06. The film is a bulk cell with no surfaces, whose plane is held at this strain from the same composition's stress-free polar phase (positive is tensile). It can stretch and shear out of that plane. The polar phase's long axis is a, its polar and spacer layers alternate along b, and its polar axis is c. Space groups are those of the pure oxides. Each phase was tested for a plateau by relaxing its atoms further, towards 0.001 eV/Å, and then its cell if they moved, and any fall of over 0.5 meV per formula unit was kept. The cations are in one fixed quasi-random arrangement. Coordinations are Hoppe's effective ones, with their weighted bond lengths. The search for the tetragonal phase leans against forms in which Hf and Zr lose their eighth bond, and of two searches for a sevenfold phase, one that keeps it whole is preferred to one that half collapses. Each rival phase is clamped to the same plane, in the lowest of the orientations that fit it best. The polar phase has the film's named orientation, and is listed again in its own lowest one, which is the fair match for its rivals. Lattices are in the first one's axes. The orientations that are tried follow the pure phase's shape and symmetry, so with dopants or vacancies an untried one can lie lower. The other methods keep the main one's orientations, which needn't be their lowest, as the functionals differ in how far they favour a denser one. A phase that wasn't found may last in an orientation that fits less well. Two cells' levels are lined up by the mean electrostatic potential at their O atoms. There is no vibrational, surface or interface energy.", "known_errors": ["The checks against measurements give mean differences, for r²SCAN+rVV10 unless another method is named. Our marks were set beforehand. A value's is in brackets, and changes between compositions or stresses have to be within 50% of their size, with 80% going the right way.", "The polar phase's lattice constants, against measured ones of HfO2 with Ce, Y or Zr and of ZrO2: 0.6% off on 16 values (mark 1%). This met our marks.", "The HSE06 gap, against a film of Hf0.5Zr0.5O2: 6% too high on 1 value (mark 10%). This met our marks.", "The tetragonal phase's energy over the monoclinic's at 0 K, against the heats of that change in hot HfO2 and ZrO2: 28% too high on 2 values (mark 30%); the change is 98% off. This missed our marks.", "Whether the dopants with which one lab found a high remanent polarisation (Y, La, Sr, Ba, Nd, Sm and Er) favour polar over monoclinic HfO2, at 6.25%, more than those with a low one (Al, Ga, In, Mg, Co and Ni): 42 of 42 pairs go the right way. This met our marks. The order within either group wasn't tested.", "Which way HfO2's phases move with more Y, Sr, Ba, Mg or Ce, against experiment: 5 of 6 go the right way. This met our marks. The wrong one is Mg's.", "Other dopants weren't checked, nor the effects of vacancies or strain.", "VASP's r²SCAN+rVV10 differs by 6% on 23 energies (of 36 meV per formula unit on average).", "In undoped crystals, on 33 energies (of 47 meV per formula unit on average), the differences from the RPA are 6% for r²SCAN+rVV10, 33% for r²SCAN, 13% for PBEsol, 35% for LDA and 50% for HSE06.", "A doped cell's stress-free phases are searched twice, the second time harder. So a lower form may remain.", "Another quasi-random arrangement of the dopants changed 84 energies between phases by 24% on average, and 28 meV per formula unit at most."], "energy_over_the_polar_phase_meV_per_formula_unit": {"monoclinic (P2₁/c)": {"r²SCAN+rVV10": -23.3, "r²SCAN": -36.2, "PBEsol": -40.9, "LDA": -30.2, "HSE06": -45.7, "methods_agree_on_the_sign": "yes"}, "antipolar orthorhombic (Pbca)": {"r²SCAN+rVV10": -14.2, "r²SCAN": -9.2, "PBEsol": -11.5, "LDA": -14.2, "HSE06": -6.0, "methods_agree_on_the_sign": "yes"}, "best-oriented polar": {"r²SCAN+rVV10": -4.5, "r²SCAN": -4.6, "PBEsol": -4.2, "LDA": -3.9, "HSE06": -4.1, "methods_agree_on_the_sign": "yes"}}, "lowest_of_these": {"r²SCAN+rVV10": "monoclinic", "r²SCAN": "monoclinic", "PBEsol": "monoclinic", "LDA": "monoclinic", "HSE06": "monoclinic"}, "changes": {"from": "Hf0.5Zr0.5O2 with Ce on 6.25% of the cation sites, as a (001) film at 0% biaxial strain", "the monoclinic (P2₁/c) phase's energy over that of the polar phase in the film's named orientation, in meV per formula unit": {"r²SCAN+rVV10": -4.2, "r²SCAN": -2.8, "PBEsol": -4.8, "LDA": -6.2, "HSE06": -3.4, "methods_agree_on_the_sign": "yes"}, "the antipolar orthorhombic (Pbca) phase's energy over that of the polar phase in the film's named orientation, in meV per formula unit": {"r²SCAN+rVV10": -2.9, "r²SCAN": -2.1, "PBEsol": -2.9, "LDA": -3.4, "HSE06": -1.4, "methods_agree_on_the_sign": "too close to tell"}, "the best-oriented polar phase's energy over that of the polar phase in the film's named orientation, in meV per formula unit": {"r²SCAN+rVV10": -4.5, "r²SCAN": -4.6, "PBEsol": -4.2, "LDA": -3.9, "HSE06": -4.1, "methods_agree_on_the_sign": "yes"}, "the polar phase's gap, in eV": {"r²SCAN+rVV10": -0.06, "r²SCAN": -0.05, "PBEsol": -0.05, "LDA": -0.04, "HSE06": -0.07, "methods_agree_on_the_sign": "yes"}, "the polar phase's last filled and first empty levels, in eV": {"HSE06": [-0.01, -0.09]}}, "phases": {"polar orthorhombic (Pca2₁)": {"search": "PET-MAD relaxed 17 starts, of which 17 kept this phase, and r²SCAN+rVV10 refined 1.", "r²SCAN+rVV10": {"a_b_c_A": [5.323, 5.117, 5.06], "angles_deg": [89.6, 90.1, 90.0], "volume_per_cation_site_A3": 34.46, "by_element": {"Ce": {"coordination": 6.7, "bond_A": 2.273, "bader_charge_e": 2.42}, "Hf": {"coordination": 6.7, "bond_A": 2.142, "bader_charge_e": 2.73}, "Zr": {"coordination": 6.7, "bond_A": 2.154, "bader_charge_e": 2.69}, "O": {"coordination": 3.4, "bond_A": 2.152, "bader_charge_e": -1.35}}, "mean_anion_shifts_from_fluorite_A": {"tetragonal_along_a": 0.361, "polar_along_c": 0.27, "antipolar_along_c": 0.271}, "mean_stress_in_the_plane_GPa": 4.4, "rms_shift_from_the_pure_phase_A": 0.07}, "r²SCAN": {"a_b_c_A": [5.339, 5.129, 5.077], "angles_deg": [89.6, 90.1, 90.0]}, "PBEsol": {"a_b_c_A": [5.313, 5.112, 5.051], "angles_deg": [89.6, 90.1, 90.0]}, "LDA": {"a_b_c_A": [5.267, 5.075, 5.008], "angles_deg": [89.6, 90.1, 90.0]}, "gap_eV": {"r²SCAN+rVV10": 2.32, "r²SCAN": 2.28, "PBEsol": 2.04, "LDA": 2.11, "HSE06": 3.92}}, "monoclinic (P2₁/c)": {"search": "PET-MAD relaxed 23 starts, of which 23 kept this phase, and r²SCAN+rVV10 refined 4.", "r²SCAN+rVV10": {"a_b_c_A": [5.323, 5.117, 5.242], "angles_deg": [98.8, 90.0, 90.0], "volume_per_cation_site_A3": 35.27, "by_element": {"Ce": {"coordination": 6.7, "bond_A": 2.258, "bader_charge_e": 2.41}, "Hf": {"coordination": 6.8, "bond_A": 2.138, "bader_charge_e": 2.72}, "Zr": {"coordination": 6.8, "bond_A": 2.152, "bader_charge_e": 2.68}, "O": {"coordination": 3.4, "bond_A": 2.15, "bader_charge_e": -1.34}}, "mean_stress_in_the_plane_GPa": 3.2}, "r²SCAN": {"a_b_c_A": [5.339, 5.129, 5.276], "angles_deg": [99.0, 90.0, 90.0]}, "PBEsol": {"a_b_c_A": [5.313, 5.112, 5.255], "angles_deg": [99.2, 90.0, 90.0]}, "LDA": {"a_b_c_A": [5.267, 5.075, 5.202], "angles_deg": [99.1, 90.0, 90.0]}, "gap_eV": {"r²SCAN+rVV10": 2.49, "r²SCAN": 2.43, "PBEsol": 2.2, "LDA": 2.27, "HSE06": 4.09}, "last_filled_and_first_empty_levels'_shifts_from_the_polar_phase_eV": {"HSE06": [-0.06, 0.12]}}, "antipolar orthorhombic (Pbca)": {"search": "PET-MAD relaxed 18 starts, of which 18 kept this phase, and r²SCAN+rVV10 refined 2.", "r²SCAN+rVV10": {"a_b_c_A": [5.323, 5.117, 5.004], "volume_per_cation_site_A3": 34.08, "by_element": {"Ce": {"coordination": 6.8, "bond_A": 2.269, "bader_charge_e": 2.41}, "Hf": {"coordination": 6.8, "bond_A": 2.145, "bader_charge_e": 2.73}, "Zr": {"coordination": 6.8, "bond_A": 2.157, "bader_charge_e": 2.69}, "O": {"coordination": 3.4, "bond_A": 2.154, "bader_charge_e": -1.35}}, "mean_stress_in_the_plane_GPa": 3.6}, "r²SCAN": {"a_b_c_A": [5.339, 5.129, 5.017]}, "PBEsol": {"a_b_c_A": [5.313, 5.112, 4.998]}, "LDA": {"a_b_c_A": [5.267, 5.075, 4.959]}, "gap_eV": {"r²SCAN+rVV10": 2.49, "r²SCAN": 2.43, "PBEsol": 2.21, "LDA": 2.28, "HSE06": 4.09}, "last_filled_and_first_empty_levels'_shifts_from_the_polar_phase_eV": {"HSE06": [-0.12, 0.06]}}, "tetragonal (P4₂/nmc)": {"search": "PET-MAD relaxed 17 starts, of which 10 kept this phase, and r²SCAN+rVV10 refined 3.", "not_found": "In r²SCAN+rVV10 it relaxed to a structure nearer to the monoclinic phase. It ended 0.07 Å rms from the pure monoclinic phase, with 0 atoms over 0.7 Å from its sites, and 8% of the way to the tetragonal phase. That end lies at -20.1 meV per formula unit from the polar phase."}, "non-polar orthorhombic (Pbcn)": {"search": "PET-MAD relaxed 2 starts, of which 0 kept this phase, and r²SCAN+rVV10 refined 1.", "not_found": "In r²SCAN+rVV10 it relaxed to a structure nearer to the tetragonal phase. It ended 0.31 Å rms from the pure tetragonal phase, with 0 atoms over 0.7 Å from its sites, and 22% of the way to the antipolar phase. That end lies at +41.1 meV per formula unit from the polar phase."}, "best-oriented polar": {"search": "PET-MAD relaxed 18 starts, of which 18 kept this phase, and r²SCAN+rVV10 refined 2.", "r²SCAN+rVV10": {"a_b_c_A": [5.323, 5.117, 5.039], "angles_deg": [89.6, 90.0, 90.0], "volume_per_cation_site_A3": 34.32, "by_element": {"Ce": {"coordination": 6.7, "bond_A": 2.269, "bader_charge_e": 2.41}, "Hf": {"coordination": 6.7, "bond_A": 2.139, "bader_charge_e": 2.73}, "Zr": {"coordination": 6.7, "bond_A": 2.151, "bader_charge_e": 2.69}, "O": {"coordination": 3.4, "bond_A": 2.149, "bader_charge_e": -1.35}}, "mean_stress_in_the_plane_GPa": 2.8}, "r²SCAN": {"a_b_c_A": [5.339, 5.129, 5.053], "angles_deg": [89.6, 90.0, 90.0]}, "PBEsol": {"a_b_c_A": [5.313, 5.112, 5.032], "angles_deg": [89.6, 90.0, 90.0]}, "LDA": {"a_b_c_A": [5.267, 5.075, 4.993], "angles_deg": [89.6, 90.0, 90.0]}, "gap_eV": {"r²SCAN+rVV10": 2.35, "r²SCAN": 2.31, "PBEsol": 2.07, "LDA": 2.13, "HSE06": 3.96}, "last_filled_and_first_empty_levels'_shifts_from_the_polar_phase_eV": {"HSE06": [-0.01, 0.04]}}}, "r²SCAN+rVV10_structure_of_the_polar_phase": {"cell_A": [[10.646, 0.0, 0.0], [0.0, 10.235, 0.0], [-0.012, 0.062, 10.119]], "fractional_positions": {"Ce": "0.0098 0.0011 0.0051; 0.2409 0.5025 0.2543", "Hf": "0.0151 0.0096 0.5000; 0.9823 0.2427 0.7506; 0.0139 0.5089 0.5038; 0.9839 0.7389 0.2516; 0.2660 0.2407 0.5024; 0.2671 0.7460 0.5030; 0.4852 0.2406 0.2473; 0.4845 0.2428 0.7505; 0.5162 0.5077 0.9988; 0.5160 0.5102 0.4996; 0.4867 0.7452 0.2499; 0.7334 0.0090 0.7489; 0.7631 0.2451 0.9998; 0.7652 0.2428 0.5004; 0.7647 0.7384 0.9979", "Zr": "0.9825 0.2444 0.2535; 0.0130 0.5093 0.9973; 0.9848 0.7403 0.7456; 0.2383 0.0079 0.2537; 0.2343 0.0094 0.7469; 0.2653 0.2390 0.9947; 0.2347 0.5072 0.7505; 0.2672 0.7404 0.9998; 0.5162 0.0071 0.9981; 0.5162 0.0105 0.4994; 0.4856 0.7423 0.7498; 0.7349 0.0098 0.2490; 0.7335 0.5087 0.2505; 0.7334 0.5068 0.7479; 0.7656 0.7448 0.4995", "O": "0.1387 0.1432 0.1281; 0.1142 0.1446 0.3768; 0.1340 0.1444 0.6235; 0.1183 0.1489 0.8701; 0.0614 0.4072 0.1763; 0.1742 0.4052 0.4431; 0.0624 0.4118 0.6845; 0.1838 0.4110 0.9332; 0.1286 0.6511 0.1222; 0.1125 0.6466 0.3802; 0.1370 0.6430 0.6243; 0.1142 0.6411 0.8723; 0.0734 0.9068 0.1961; 0.1858 0.9141 0.4388; 0.0651 0.9107 0.6799; 0.1879 0.9052 0.9238; 0.3884 0.1030 0.1245; 0.3662 0.1134 0.3751; 0.3863 0.1105 0.6237; 0.3659 0.1063 0.8724; 0.3211 0.3304 0.1713; 0.4241 0.3521 0.4192; 0.3159 0.3395 0.6790; 0.4330 0.3428 0.9248; 0.3940 0.6139 0.1218; 0.3711 0.6184 0.3804; 0.3861 0.6078 0.6256; 0.3651 0.6063 0.8753; 0.3195 0.8411 0.1796; 0.4325 0.8482 0.4259; 0.3183 0.8420 0.6778; 0.4353 0.8408 0.9277; 0.6341 0.1455 0.1247; 0.6146 0.1469 0.3754; 0.6366 0.1447 0.6255; 0.6128 0.1432 0.8744; 0.5644 0.4098 0.1768; 0.6792 0.4092 0.4303; 0.5646 0.4081 0.6761; 0.6800 0.4087 0.9274; 0.6373 0.6443 0.1255; 0.6144 0.6452 0.3754; 0.6352 0.6428 0.6247; 0.6145 0.6426 0.8758; 0.5714 0.9087 0.1781; 0.6829 0.9107 0.4270; 0.5676 0.9105 0.6783; 0.6860 0.9084 0.9268; 0.8785 0.1170 0.1299; 0.8637 0.1087 0.3778; 0.8861 0.1082 0.6249; 0.8565 0.1146 0.8711; 0.8136 0.3454 0.1770; 0.9282 0.3453 0.4290; 0.8160 0.3417 0.6766; 0.9312 0.3403 0.9285; 0.8835 0.6093 0.1243; 0.8647 0.6096 0.3746; 0.8846 0.6078 0.6236; 0.8617 0.6028 0.8736; 0.8254 0.8491 0.1692; 0.9326 0.8436 0.4283; 0.8162 0.8434 0.6770; 0.9303 0.8279 0.9225"}}, "run_times": ["one phase's search with PET-MAD, and its r²SCAN+rVV10 relaxations in our DFT code, 10 runs (96 atoms): 177 to 394 s each on 4 vCPUs (AMD EPYC).", "tighter r²SCAN+rVV10 relaxations of the phases in our DFT code, 5 runs (96 atoms): 66 to 118 s each on 8 vCPUs (AMD EPYC, Intel Xeon).", "one phase's r²SCAN+rVV10 relaxations in our DFT code as a clamped film, with starts and steps from PET-MAD, 6 runs (96 atoms): 230 to 1,333 s each on 8 vCPUs (AMD EPYC, Intel Xeon).", "r²SCAN+rVV10 single points in our DFT code, with a search for lower electronic states and Bader charges (96 atoms): 2,376 s on 8 vCPUs (Intel Xeon).", "the phases, bands and saddle relaxed again in r²SCAN, in our DFT code, with steps from PET-MAD (96 atoms): 4,122 s on 8 vCPUs (Intel Xeon).", "tighter r²SCAN relaxations of the phases in our DFT code (96 atoms): 399 s on 8 vCPUs (Intel Xeon).", "r²SCAN single points in our DFT code, with a search for lower electronic states (96 atoms): 979 s on 8 vCPUs (AMD EPYC).", "the phases, bands and saddle relaxed again in PBEsol, in our DFT code, with steps from PET-MAD (96 atoms): 2,895 s on 8 vCPUs (Intel Xeon).", "tighter PBEsol relaxations of the phases in our DFT code (96 atoms): 158 s on 8 vCPUs (AMD EPYC).", "PBEsol single points in our DFT code, with a search for lower electronic states (96 atoms): 1,507 s on 8 vCPUs (Intel Xeon).", "the phases, bands and saddle relaxed again in LDA, in our DFT code, with steps from PET-MAD (96 atoms): 4,411 s on 8 vCPUs (Intel Xeon).", "tighter LDA relaxations of the phases in our DFT code (96 atoms): 170 s on 8 vCPUs (AMD EPYC).", "LDA single points in our DFT code, with a search for lower electronic states (96 atoms): 380 s on 8 vCPUs (AMD EPYC).", "HSE06 single points in our DFT code, with a search for lower electronic states (96 atoms): 2,931 s on 16 vCPUs (AMD EPYC)."]}